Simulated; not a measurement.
{"layers_of": "Cp", "formula": "C5H5", "series": "Only the coverage changes.", "abbreviations": {"Cp": "cyclopentadienyl, C5H5"}, "face": "Pt(111)", "about": "Part of a network of reactions for the thermal atomic layer deposition of Pt on itself. The slab was cut from the crystal at rev-vdW-DF2's lattice (a = 3.954 Å), and is 6.8 Å thick, with its lowest 50% of atoms held. In rev-vdW-DF2's tests of this slab with Cl, CO and an adatom, a finer k-mesh than the energies' moved an energy of adsorption by up to 0.02 eV (1.5%), a wider cell (where the site was the same) by 0.03 eV (1.7%), and more held layers by 0.04 eV (2.7%), where the percentages are of those energies' mean size.", "method": "Plane-wave PAW DFT in our DFT code. rev-vdW-DF2 made the structures and vibrations, from starts that learned potentials proposed, and r²SCAN+rVV10, optB88-vdW and RPBE are single points on those structures. optB88-vdW is close kin to rev-vdW-DF2, so their agreement shows little. RPBE has no dispersion, so it binds large fragments too weakly, to the slab and to each other. A star marks what is adsorbed. Energies are electronic, with no zero-point energy unless they say so. PET-MAD ran with D3 dispersion. The slab is Pt100, with its lowest 50 atoms held, in a cell of 1.69 nm² by 25 Å, with a dipole correction. Its k-mesh is 2×2 shifted for structures and 2×2 shifted for energies, which are extrapolated from a Gaussian smearing of 0.2 eV. Each energy had a search for lower electronic states. rev-vdW-DF2's also tested for a magnet, and the other methods have spin only where it found one. Each layer is the lowest that was found with every copy whole and touching the slab, and with no atom of the slab over about 1.8 Å from its site. It has to repeat with the cell, so an order that doesn't fit is missed. Copies may not come within bonding distance, of about 1.25 single bonds, except by metal, Si or B atoms, or as bare P. Nothing here tests a layer against breaking up, or against a compound of the film. The cell holds only a few copies, and some counts can't pack evenly in it. So where the binding jumps, and by how much, depends on the cell as well as on the ligand. ", "known_errors": ["Against 9 binding energies of H, O and small molecules on Ru, Rh and Ir, derived from measurements, the mean absolute error was 0.33 eV (29% of the mean size) in rev-vdW-DF2, 0.49 (43%) in r²SCAN+rVV10, 0.33 (29%) in optB88-vdW and 0.29 (25%) in RPBE. In rev-vdW-DF2, all of them were too strong. RPBE's error is mostly that of NH₃ and two alkanes, which it binds too weakly or not at all. In rev-vdW-DF2, 7 differences between them of over 0.2 eV (0.61 on average) were 25% off, and 100% had the right sign. So rev-vdW-DF2 missed our pass mark (0.2 eV and 25%, with differences under 50% off and 85% right in sign). Trends between faces are barely tested. No measured case had a halogen, a precursor or a large ligand, or was on Mo or a compound.", "Against the 7 densest layers seen in vacuum on Ru and Rh, the mean absolute error was 0.10 of a layer (17% of the mean size) in rev-vdW-DF2, 0.14 (23%) in r²SCAN+rVV10, 0.10 (17%) in optB88-vdW and 0.08 (14%) in RPBE. Ours end where one more molecule binds by under 30 kT, partly at assumed temperatures, and Cl's and Br's were 56% and 31% too dense in rev-vdW-DF2, though slow sticking may limit the measured ones. Against 2 measured falls of binding with coverage on Ru, the mean absolute error was 0.18 eV (41% of the mean size) in rev-vdW-DF2, 0.15 (34%) in r²SCAN+rVV10, 0.18 (40%) in optB88-vdW and 0.07 (16%) in RPBE. So rev-vdW-DF2 met our pass mark (20% in the layers, and 0.2 eV and 50% in the falls). No measured case was of a large ligand, or on Mo or a compound.", "For 42 random fragments and faces, a search twice as long from another seed differed by 0.010 eV a copy on average over 216 counts (4% of their mean change with coverage), and 0.24 at worst, where no atom of the slab had moved by over 0.8 Å. Where one had, it was 0.037 eV a copy on average over 69 counts (11% of their mean change with coverage), and 0.23 at worst.", "In 54 random cases with no spin in the narrower cells, VASP's r²SCAN+rVV10 gave the changes in a copy's mean energy with coverage within 0.011 eV of this program's on average (2.4% of their mean size), and 0.05 eV at worst."], "search": "At each count the learned potential PET-MAD began 80 to 112 relaxations, of ordered and random arrangements and of changes to the lowest. Another learned potential also ranked the lowest, with short anneals. DFT relaxed up to 4 of each count, and a lower one may exist.", "reaction": "5 CH4(g) → (Cp)* + 7.5 H2(g)", "how_to_read": "A further copy's energy is the mean for those added since the row before. Structures have z from the clean slab's highest atom, and leave out H. Distances between copies leave out H.", "clean_face_in_rev-vdW-DF2": {"sides_Å": [[13.98, 0.0], [-6.99, 12.11]], "repeats_of_its_smallest_cell": 25, "work_function_eV": 5.94, "highest_atoms_Å": "Pt 1.40 0.81 -2.29; Pt 0.00 3.23 -2.29; Pt -1.39 5.65 -2.29; Pt -2.79 8.07 -2.29; Pt -4.19 10.49 -2.29; Pt 4.20 0.81 -2.29; Pt 2.80 3.23 -2.29; Pt 1.40 5.65 -2.29; Pt 0.00 8.07 -2.29; Pt -1.39 10.49 -2.29; Pt 6.99 0.81 -2.29; Pt 5.59 3.23 -2.29; Pt 4.20 5.65 -2.29; Pt 2.80 8.07 -2.29; Pt 1.40 10.49 -2.29; Pt 9.79 0.81 -2.29; Pt 8.39 3.23 -2.29; Pt 6.99 5.65 -2.29; Pt 5.60 8.07 -2.29; Pt 4.20 10.49 -2.29; Pt 12.58 0.80 -2.29; Pt 11.19 3.23 -2.29; Pt 9.79 5.65 -2.29; Pt 8.39 8.07 -2.29; Pt 6.99 10.49 -2.29; Pt 0.00 0.00 0.00; Pt -1.39 2.42 0.00; Pt -2.79 4.84 0.00; Pt -4.19 7.26 0.00; Pt -5.59 9.68 0.00; Pt 2.80 0.00 0.00; Pt 1.40 2.42 0.00; Pt 0.00 4.84 0.00; Pt -1.39 7.26 0.00; Pt -2.79 9.68 0.00; Pt 5.60 0.00 0.00; Pt 4.20 2.42 0.00; Pt 2.80 4.84 0.00; Pt 1.40 7.26 0.00; Pt 0.00 9.68 0.00; Pt 8.39 0.00 0.00; Pt 6.99 2.42 0.00; Pt 5.60 4.84 0.00; Pt 4.20 7.26 0.00; Pt 2.80 9.68 0.00; Pt 11.19 0.00 0.00; Pt 9.79 2.42 0.00; Pt 8.39 4.84 0.00; Pt 6.99 7.26 0.00; Pt 5.60 9.68 0.00"}, "layers": [{"copies": 1, "per_nm²": 0.6, "each_further_copy_eV": {"rev-vdW-DF2": 3.87, "r²SCAN+rVV10": 4.23, "optB88-vdW": 3.98, "RPBE": 5.86, "range": "1.99 eV, 44% of their mean size (0.36 eV without RPBE)", "signs": "agree"}, "in_rev-vdW-DF2": {"copies_by_their_bonds": {"C to 1 Pt (×5)": 1}, "bonds_to_the_slab_Å": {"C–Pt": "2.07 to 2.20"}, "mean_bader_charge_e": 0.14, "work_function_eV": 5.19, "largest_move_of_a_slab_atom_Å": 0.25, "structure_Å": "C 6.27 9.95 2.18; C 5.03 9.24 2.18; C 5.28 7.79 2.06; C 6.78 7.65 1.99; C 7.40 9.02 2.07"}}, {"copies": 2, "per_nm²": 1.2, "each_further_copy_eV": {"rev-vdW-DF2": 4.09, "r²SCAN+rVV10": 4.45, "optB88-vdW": 4.2, "RPBE": 6.09, "range": "2.00 eV, 42% of their mean size (0.36 eV without RPBE)", "signs": "agree"}, "mean_of_all_copies_eV": {"rev-vdW-DF2": 3.98, "r²SCAN+rVV10": 4.34, "optB88-vdW": 4.09, "RPBE": 5.97}, "in_rev-vdW-DF2": {"copies_by_their_bonds": {"C to 1 Pt (×5)": 2}, "bonds_to_the_slab_Å": {"C–Pt": "2.08 to 2.21"}, "to_the_nearest_other_copy_Å": "4.32", "mean_bader_charge_e": 0.09, "work_function_eV": 4.57, "largest_move_of_a_slab_atom_Å": 0.27, "structure_Å": "C 6.16 5.28 2.19; C 4.93 4.55 2.18; C 3.79 5.47 2.07; C 4.40 6.85 1.99; C 5.91 6.73 2.08; C -3.53 6.76 2.20; C -2.05 6.76 2.19; C -1.61 8.13 2.14; C -2.80 9.03 2.07; C -3.98 8.12 2.16"}}, {"copies": 3, "per_nm²": 1.8, "each_further_copy_eV": {"rev-vdW-DF2": 4.33, "r²SCAN+rVV10": 4.68, "optB88-vdW": 4.45, "RPBE": 6.46, "range": "2.13 eV, 43% of their mean size (0.35 eV without RPBE)", "signs": "agree"}, "mean_of_all_copies_eV": {"rev-vdW-DF2": 4.1, "r²SCAN+rVV10": 4.45, "optB88-vdW": 4.21, "RPBE": 6.13}, "in_rev-vdW-DF2": {"copies_by_their_bonds": {"C to 1 Pt (×5)": 3}, "bonds_to_the_slab_Å": {"C–Pt": "2.07 to 2.22"}, "to_the_nearest_other_copy_Å": "3.73 to 3.99", "mean_bader_charge_e": 0.02, "work_function_eV": 4.14, "largest_move_of_a_slab_atom_Å": 0.3, "structure_Å": "C -0.05 0.80 2.19; C 0.69 2.08 2.19; C 2.09 1.78 2.15; C 2.28 0.30 2.05; C 0.91 -0.27 2.14; C 6.20 5.34 2.19; C 4.98 4.60 2.19; C 3.82 5.52 2.07; C 4.43 6.90 1.98; C 5.94 6.78 2.06; C 9.14 2.64 2.20; C 10.38 1.93 2.18; C 10.14 0.48 2.07; C 8.63 0.33 2.00; C 8.00 1.71 2.09"}}, {"copies": 4, "per_nm²": 2.4, "each_further_copy_eV": {"rev-vdW-DF2": 4.59, "r²SCAN+rVV10": 4.99, "optB88-vdW": 4.7, "RPBE": 6.69, "range": "2.10 eV, 40% of their mean size (0.40 eV without RPBE)", "signs": "agree"}, "mean_of_all_copies_eV": {"rev-vdW-DF2": 4.22, "r²SCAN+rVV10": 4.59, "optB88-vdW": 4.33, "RPBE": 6.27}, "in_rev-vdW-DF2": {"copies_by_their_bonds": {"C to 1 Pt (×5)": 4}, "bonds_to_the_slab_Å": {"C–Pt": "2.07 to 2.23"}, "to_the_nearest_other_copy_Å": "3.70 to 3.98", "mean_bader_charge_e": -0.02, "work_function_eV": 3.76, "largest_move_of_a_slab_atom_Å": 0.31, "structure_Å": "C 9.65 6.59 2.18; C 9.65 8.02 2.17; C 8.27 8.54 2.06; C 7.40 7.30 2.00; C 8.28 6.07 2.09; C 10.54 2.71 2.20; C 9.29 2.03 2.19; C 9.49 0.57 2.06; C 10.99 0.40 1.97; C 11.66 1.76 2.07; C 2.04 7.52 2.19; C 0.80 6.81 2.17; C 1.04 5.35 2.07; C 2.54 5.21 1.99; C 3.18 6.58 2.09; C 3.44 -0.47 2.18; C 4.92 -0.49 2.20; C 5.39 0.87 2.16; C 4.21 1.79 2.05; C 3.02 0.90 2.13"}}, {"copies": 5, "per_nm²": 3.0, "each_further_copy_eV": {"rev-vdW-DF2": 5.99, "r²SCAN+rVV10": 6.45, "optB88-vdW": 6.07, "RPBE": 8.5, "range": "2.51 eV, 37% of their mean size (0.46 eV without RPBE)", "signs": "agree"}, "mean_of_all_copies_eV": {"rev-vdW-DF2": 4.57, "r²SCAN+rVV10": 4.96, "optB88-vdW": 4.68, "RPBE": 6.72}, "in_rev-vdW-DF2": {"copies_by_their_bonds": {"C to 1 Pt (×5)": 4, "C to 1 Pt (×3)": 1}, "bonds_to_the_slab_Å": {"C–Pt": "2.07 to 2.29"}, "to_the_nearest_other_copy_Å": "3.16 to 3.38", "mean_bader_charge_e": -0.05, "work_function_eV": 3.68, "largest_move_of_a_slab_atom_Å": 0.25, "structure_Å": "C 2.78 4.08 2.15; C 1.39 3.59 2.04; C 0.53 4.83 1.96; C 1.43 6.05 2.05; C 2.80 5.50 2.15; C 9.10 -0.47 2.17; C 10.57 -0.46 2.16; C 11.00 0.91 2.12; C 9.81 1.80 2.04; C 8.63 0.89 2.14; C -5.39 10.24 2.20; C -5.12 11.72 2.06; C -6.49 12.31 2.22; C -7.30 11.33 2.92; C -6.68 10.11 2.89; C 8.56 5.56 2.18; C 7.84 6.85 2.20; C 6.44 6.59 2.16; C 6.22 5.11 2.06; C 7.58 4.52 2.13; C -0.78 10.18 2.19; C -2.24 10.04 2.18; C -2.53 8.64 2.14; C -1.28 7.86 2.07; C -0.18 8.88 2.16"}}, {"copies": 6, "per_nm²": 3.5, "each_further_copy_eV": {"rev-vdW-DF2": 6.62, "r²SCAN+rVV10": 7.01, "optB88-vdW": 6.73, "RPBE": 9.41, "range": "2.79 eV, 37% of their mean size (0.39 eV without RPBE)", "signs": "agree"}, "mean_of_all_copies_eV": {"rev-vdW-DF2": 4.91, "r²SCAN+rVV10": 5.3, "optB88-vdW": 5.02, "RPBE": 7.17}, "in_rev-vdW-DF2": {"copies_by_their_bonds": {"C to 1 Pt (×5)": 5, "C to 1 Pt (×3)": 1}, "bonds_to_the_slab_Å": {"C–Pt": "2.06 to 2.27"}, "to_the_nearest_other_copy_Å": "2.75 to 3.03", "mean_bader_charge_e": -0.11, "work_function_eV": 3.59, "largest_move_of_a_slab_atom_Å": 0.46, "structure_Å": "C 7.25 1.77 2.23; C 7.26 3.19 2.19; C 8.63 3.67 2.00; C 9.47 2.43 1.88; C 8.60 1.23 2.03; C 4.43 11.95 1.90; C 3.75 10.66 2.16; C 4.82 9.67 2.31; C 6.07 10.34 2.26; C 5.91 11.77 2.02; C 4.57 0.36 2.04; C 4.23 1.81 2.32; C 3.02 1.76 3.15; C 2.46 0.52 3.09; C 3.25 -0.34 2.20; C 0.57 10.00 2.24; C -0.73 9.42 2.10; C -0.61 7.96 1.97; C 0.88 7.67 2.00; C 1.60 8.95 2.20; C -0.55 4.96 2.18; C 0.64 4.19 2.16; C 0.31 2.77 1.99; C -1.19 2.73 1.88; C -1.74 4.12 2.02; C 9.52 6.66 2.18; C 8.04 6.56 2.26; C 7.51 7.87 2.24; C 8.63 8.86 2.07; C 9.86 8.05 2.10"}}, {"copies": 7, "per_nm²": 4.1, "each_further_copy_eV": {"rev-vdW-DF2": 6.26, "r²SCAN+rVV10": 7.0, "optB88-vdW": 5.94, "RPBE": 7.93, "range": "1.99 eV, 29% of their mean size (1.06 eV without RPBE)", "signs": "agree"}, "mean_of_all_copies_eV": {"rev-vdW-DF2": 5.11, "r²SCAN+rVV10": 5.54, "optB88-vdW": 5.15, "RPBE": 7.28}, "in_rev-vdW-DF2": {"copies_by_their_bonds": {"C to 1 Pt (×3)": 3, "C to 1 Pt (×5)": 3, "C to 1 Pt": 1}, "bonds_to_the_slab_Å": {"C–Pt": "2.06 to 2.24"}, "to_the_nearest_other_copy_Å": "2.99 to 3.18", "mean_bader_charge_e": -0.1, "work_function_eV": 3.97, "largest_move_of_a_slab_atom_Å": 0.31, "structure_Å": "C -0.55 4.70 3.09; C -1.34 3.59 3.08; C -0.75 2.57 2.21; C 0.67 3.02 1.98; C 0.57 4.51 2.16; C 10.27 5.45 1.95; C 9.69 6.84 1.88; C 8.20 6.77 2.06; C 7.93 5.34 2.22; C 9.12 4.57 2.14; C -4.93 9.91 2.14; C -4.13 11.15 2.16; C -5.04 12.24 2.12; C -6.43 11.74 2.03; C -6.31 10.26 2.09; C 4.85 6.37 4.25; C 5.45 7.69 4.15; C 4.89 8.33 3.09; C 3.91 7.44 2.42; C 3.93 6.22 3.24; C 4.60 1.64 2.91; C 4.17 2.82 2.16; C 5.38 3.67 2.01; C 6.52 2.69 2.16; C 5.95 1.54 2.87; C -0.72 9.87 2.15; C 0.50 9.14 2.20; C 0.27 7.71 2.03; C -1.22 7.58 1.88; C -1.85 8.95 1.97; C 11.16 -0.35 2.15; C 10.70 0.83 2.88; C 9.34 0.88 2.87; C 8.81 -0.29 2.17; C 9.98 -1.25 2.02"}}, {"copies": 8, "per_nm²": 4.7, "each_further_copy_eV": {"rev-vdW-DF2": 9.29, "r²SCAN+rVV10": 10.06, "optB88-vdW": 9.13, "RPBE": 10.97, "range": "1.84 eV, 19% of their mean size (0.93 eV without RPBE)", "signs": "agree"}, "mean_of_all_copies_eV": {"rev-vdW-DF2": 5.63, "r²SCAN+rVV10": 6.11, "optB88-vdW": 5.65, "RPBE": 7.74}, "in_rev-vdW-DF2": {"copies_by_their_bonds": {"C to 1 Pt (×5)": 4, "C to 1 Pt": 3, "C to 1 Pt (×3)": 1}, "bonds_to_the_slab_Å": {"C–Pt": "2.05 to 2.39"}, "to_the_nearest_other_copy_Å": "2.81 to 3.10", "mean_bader_charge_e": -0.09, "work_function_eV": 3.96, "largest_move_of_a_slab_atom_Å": 0.45, "structure_Å": "C -6.64 11.17 3.13; C -5.80 10.11 2.51; C -4.77 9.86 3.56; C -5.05 10.61 4.66; C -6.22 11.42 4.40; C 6.34 3.47 4.20; C 5.27 4.41 4.47; C 4.53 4.56 3.33; C 5.10 3.73 2.26; C 6.24 3.05 2.91; C -0.55 5.23 2.06; C -0.79 6.70 2.03; C 0.58 7.29 2.11; C 1.55 6.27 2.04; C 0.86 4.99 2.01; C 11.26 0.34 1.92; C 11.90 1.69 1.99; C 10.79 2.62 2.19; C 9.55 1.92 2.24; C 9.79 0.49 2.13; C 1.83 2.54 4.50; C 0.90 2.55 3.51; C 1.40 1.78 2.34; C 2.72 1.31 2.80; C 2.98 1.77 4.06; C 4.95 9.17 2.03; C 3.52 9.59 2.28; C 3.05 8.67 3.32; C 3.87 7.60 3.39; C 4.91 7.70 2.35; C 10.16 5.67 2.01; C 9.65 7.08 1.90; C 8.16 7.06 2.05; C 7.79 5.67 2.22; C 8.94 4.86 2.22; C -1.37 12.08 1.89; C -2.08 10.77 2.04; C -1.04 9.80 2.28; C 0.24 10.42 2.26; C 0.08 11.87 2.12"}}], "denser_layers": "The search stopped once further copies bound over 3.5 eV more weakly than a lone one on PET-MAD. Beyond 7 in the cell further copies bind over 3.5 eV more weakly than a lone one in rev-vdW-DF2, so those rows are forced packings. A real layer may saturate well before that.", "unevenness": "In rev-vdW-DF2 these counts lie above patches of a thinner and a denser layer: 6 (0.18 eV a cell). Either the copies gather into islands, or the cell or the search missed a lower arrangement.", "whether_the_methods_agree_on_further_copies": {"margin_eV": 0.05, "on_each_member's_sign": {"agree": 8, "disagree": 0}, "on_each_pair's_order": {"agree": 26, "disagree": 1, "too_close_to_tell": 1}}, "run_times": ["a search for a fragment's layers with the learned potential PET-MAD (180 atoms): 3,370 s on 16 vCPUs (Intel Xeon).", "anneals by molecular dynamics, and relaxations with a learned potential, and not DFT, 8 runs (110 to 180 atoms): 86 to 145 s each on one shared H100.", "relaxations with a learned potential, and not DFT, 8 runs (110 to 180 atoms): 1 to 3 s each on one shared H100.", "rev-vdW-DF2 relaxation of a slab in our DFT code, 33 runs (100 to 180 atoms): 124 to 1,994 s each on 16 vCPUs (AMD EPYC, Intel Xeon).", "rev-vdW-DF2 single point on a slab in our DFT code, with a search for lower electronic states, 10 runs (100 to 180 atoms): 39 to 1,254 s each on 16 vCPUs (AMD EPYC, Intel Xeon).", "r²SCAN+rVV10 single point on a slab in our DFT code, with a search for lower electronic states, 9 runs (100 to 180 atoms): 258 to 3,097 s each on 16 vCPUs (AMD EPYC, Intel Xeon).", "optB88-vdW single point on a slab in our DFT code, with a search for lower electronic states, 9 runs (100 to 180 atoms): 71 to 365 s each on 16 vCPUs (AMD EPYC, Intel Xeon).", "RPBE single point on a slab in our DFT code, with a search for lower electronic states, 9 runs (100 to 180 atoms): 60 to 236 s each on 16 vCPUs (AMD EPYC, Intel Xeon)."]}